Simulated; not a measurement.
{"formula": "TlOH", "space_group": "P2_1", "property": "electric field gradients and quadrupole couplings", "method": {"name": "r²SCAN+rVV10", "program": "dft", "known_error": "In our tests on 74 crystals, 83 quadrupole couplings of various elements lay typically 10% from the measured ones, and within 25% four times in five, though small ones can be far off."}, "notes": ["The gradients are for atoms at rest. Vzz is the tensor's principal value of largest size. A coupling is the size of eQVzz/h, for the isotope's tabulated quadrupole moment Q (Stone, IAEA, INDC(NDS)-0833, 2021).", "Spin–orbit coupling is left out, which can move the gradients at and beside Tl. In our tests it moved some heavy elements' by next to nothing, and Bi's in Bi₂Se₃ by over half.", "We haven't compared a gradient at Tl with measurement, so the known error doesn't cover it.", "Our tests had no ²H. Where water or a CH₃, NH₃ or NH₄ group turns, a measured coupling is an average, and can be far smaller.", "The remaining notes are on the crystal's structure and ground state.", "The gap in r²SCAN+rVV10 is typically 20 to 30% too narrow, by our tests.", "With spin–orbit coupling a gap in r²SCAN+rVV10 is usually too narrow, so it needn't be nearer the real one than the gap without."], "caution": "The crystal's structure or ground state is in some doubt; see the notes after the results.", "structure": {"cell": {"a": 3.596, "b": 5.452, "c": 4.885, "beta": 90.96}, "sites": [["Tl", "2a", 0.2425, 0, 0.311], ["O", "2a", 0.2612, 0.6505, 1.0006], ["H", "2a", 0.2772, 0.5155, 0.1289]], "relaxed_in": "r²SCAN+rVV10", "starting_structure": "a calculated one from the Alexandria database"}, "values": {"sites": {"Tl": {"Vzz_1e21_V_per_m2": -18.8, "asymmetry": 0.29}, "O": {"Vzz_1e21_V_per_m2": 11.3, "asymmetry": 0.25, "Vzz_axis": "towards a neighbouring H", "isotope": "17O", "quadrupole_coupling_size_MHz": 6.97, "highest_NQR_line_MHz": 2.06}, "H": {"Vzz_1e21_V_per_m2": 4.43, "asymmetry": 0.02, "isotope": "2H", "quadrupole_coupling_size_MHz": 0.306, "highest_NQR_line_MHz": 0.232}}}, "ground_state": {"method": "r²SCAN+rVV10", "program": "dft", "energy_above_hull_meV_per_atom": 0, "magnetic_order": "none"}, "notes_on_the_results": {"notes": ["By Löwdin's projections, O's p orbital along the axis of Vzz holds 1.48 electrons, and the two across it 1.74 each on average. These counts move charge from anions to cations, so they compare only between sites with like neighbours, and to about 0.03 electron. In our tests such counts followed large changes of a gradient, but not always those of about 10%.", "The remaining notes are on the crystal's structure and ground state.", "The crystal's relaxation moved far from the starting structure."]}, "run_times": {"this_property": ["r²SCAN+rVV10 single point with electric field gradients (6 atoms, 400 k-points): 11 s on 4 vCPUs (AMD EPYC).", "r²SCAN+rVV10 single point (6 atoms, 400 k-points): 13 s on 4 vCPUs (AMD EPYC).", "Together these used 96 vCPU-seconds."]}}